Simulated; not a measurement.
{"formula": "HfNb3O6", "space_group": "R-3", "property": "point defect", "of": {"defect": "Hf vacancy"}, "method": {"name": "HSE06 supercell at one k-point, with the atoms held where r²SCAN left them after a search in PBEsol, and corrected for its size", "program": "VASP 6.6.1, with our DFT code for the band gap and the permittivities, and pydefect 0.10.1 for the correction", "known_error": "This sort of defect wasn't checked systematically, but donors' levels deeper than 0.1 eV were 0.3 eV from measured ones on average, and anion vacancies' 0.5 eV."}, "notes": ["Charges from +4 to −4 were calculated, in a supercell of 80 atoms whose images lie 10.6 Å apart. There, at one k-point, VASP relaxed 27 defect structures with PBEsol, and then, with r²SCAN, the best at each charge that the defect held. A relaxation stops, often at its first step in the second functional, once it is predicted to gain under 4 meV more in the first or 8 meV in the second, and that gain is counted. One that runs out of steps may have up to 50 meV left. The size correction (after Kumagai and Oba) uses a static permittivity of 12.9 to 13.1 by axis.", "VASP then ran HSE06 on seven of the defect's structures and on the perfect cell, with the atoms held. Those are the states that were stable in r²SCAN or might become so, and the hybrid hasn't tested any other charge. The valence-band top is the perfect cell's highest level, moved by r²SCAN's step from its k-point to the true top, and the gap of 2.0 eV is HSE06's by our DFT code. These values leave out spin–orbit coupling, which hardly changes the ground state's gap.", "The remaining notes are on the crystal's structure and ground state.", "The gap in r²SCAN is typically 20 to 30% too narrow, by our tests."], "caution": "Some of these results are doubtful; see the notes after them.", "values": {"host_band_gap_eV": 2.0, "stable_charges": null, "transition_levels": [{"charges": "0/-1", "above_valence_band_eV": null, "below_conduction_band_eV": null}, {"charges": "-1/-4", "above_valence_band_eV": null, "below_conduction_band_eV": null}]}, "structure": {"cell": {"a": 8.152, "c": 14.552}, "sites": [["Hf", "6c", 0, 0, 0.2246], ["Nb", "18f", 0.0212, 0.21, 0.4226], ["O", "18f", 0.0222, 0.204, 0.6726], ["O", "18f", 0.0818, 0.5044, 0.8305]], "relaxed_in": "r²SCAN", "starting_structure": "a guess, made by putting other elements into another crystal's structure, and relaxing or resizing it with learned potentials"}, "ground_state": {"method": "r²SCAN", "program": "our DFT code", "energy_above_hull_meV_per_atom": 0, "magnetic_order": "none"}, "notes_on_the_results": {"notes": ["A carrier that is widely spread in r²SCAN isn't shown to be localised in the hybrid. In so small a cell its exchange with itself and the size correction then make its level too deep, so that isn't settled.", "A charge of +2 isn't counted, since its last carriers may belong to the host, and stay near the defect only in so small a cell. But it may be a real state of the defect.", "As the Fermi level rises through the gap, the defect's charge seems to go from +2 to 0, then −1, then −4. (+2/0) isn't settled, and came out 0.38 eV above the valence-band top and 1.62 eV below the conduction-band bottom. It takes more than one electron at once (negative U), and there the charge +1 lies 0.11 eV higher. (0/−1) isn't settled, and came out 0.59 eV above the valence-band top and 1.41 eV below the conduction-band bottom. (−1/−4) isn't settled: at a charge of −2, a further hole may well be held like the one before it, but this method can't show by how much. The charge of −1 may not be stable at all, since the state at a charge of −3 may lie lower.", "Counting from the valence-band top, the study from r²SCAN's energies, in the same gap, has (+3/+2) at 0.36 eV; (+2/0) at 0.37 eV; (0/−4) unsettled at 0.66 eV. Not all of that study's levels are settled.", "At a charge of 0, its 6 nearest O (at first 2.01 to 2.18 Å away) move by up to 0.3 Å outwards. At a charge of −1, with one unpaired electron and 48% of the atoms' spin on two Nb, its 6 nearest O (at first 2.01 to 2.18 Å away) move by up to 0.3 Å outwards. At a charge of +2, its 6 nearest O (at first 2.01 to 2.18 Å away) move about 0.25 Å outwards. At a charge of −4, its 6 nearest O (at first 2.01 to 2.18 Å away) move by 0.1 to 0.3 Å outwards.", "These further numbers aren't settled. By HSE06's own states, at +4, +3, +2, +1, 0, −1 and −4, (−1/−4) lies 0.89 eV above the valence-band top.", "The study in r²SCAN has these doubts, which the hybrid hasn't tested. Two or more of the vacancy's holes can bond the anions around it in many ways, and the search began from few of those. In our tests on cations' vacancies a wider one lowered some states by over 1 eV, and changed the stable charges of 25 of 38, mostly by adding a positive one low in the gap. So at the charges that hold that many holes the energy may be too high, and a stable charge or a level may be missing or wrong."]}, "run_times": {"this_property": ["Our DFT code, r²SCAN single point (20 atoms, 50 k-points): 10 s on 4 vCPUs (Intel Xeon).", "Our DFT code, HSE06 single point with band energies (20 atoms, 4×4×4 k-mesh, bands at 1 k-point): 80 s on 16 vCPUs (Intel Xeon).", "Our DFT code, r²SCAN single point with band energies (20 atoms, 81 k-points, bands at 4 k-points): 19 s on 4 vCPUs (Intel Xeon).", "Our DFT code, r²SCAN DFPT Γ-point phonons, permittivity and Born charges with their ground state (20 atoms, 80 k-points, 6×6×6 k-mesh for the field's response in a reduced basis): 13 min on 16 vCPUs (Intel Xeon).", "pydefect, finite-size charge corrections, 35 runs: 2 to 4 s each on 4 vCPUs (Intel Xeon), summing to 77 s.", "Its runs, timed or not, include those on the perfect crystal, and the semilocal search for the defect's structures."]}}